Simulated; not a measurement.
{"formula": "Ti4V2Ga3C3", "space_group": "C2/c", "property": "relaxed structure and formation energy", "method": {"name": "r²SCAN", "program": "dft", "known_error": "On alloys and other crystals with few anions or none in our tests, it missed measured formation enthalpies by 0.05 eV per atom and volumes by 1.5% on average. Its competing phases and elements may have used any of our builds. Put on one zero, their energies agreed within 0.13 meV per atom in nine of ten, but about one magnetic run in fifty ended in another state."}, "notes": ["A learned potential took the relaxation's first steps, and DFT finished it. No distortion of lower symmetry was looked for, except any that an order of spins or orbitals brings, so the crystal may be unstable against one.", "The hull is built from a list of measured and predicted phases of these elements, in the same method. Most of those were relaxed by a learned potential and then loosely by DFT, which in a few left the potential's cell as it was.", "In our tests the cohesive energies of 22 transition metals missed by 0.4 eV per atom on average, and a compound carries its elements' errors in proportion.", "The states at the Fermi level are averaged over about 0.1 eV.", "A label such as Ti1 counts that element's sites, in the structure's order.", "The formation energy is relative to ω-Ti (lower in r²SCAN than its usual form), bcc V, α-Ga and graphite.", "Our list of phases has no other structure of this formula, so none was compared."], "values": {"formation_energy_eV_per_atom": -0.777, "energy_above_hull_meV_per_atom": 0, "cohesive_energy_eV_per_atom": 5.73, "band_gap_eV": 0.0, "states_at_fermi_level_per_eV_per_atom": 0.44, "unenhanced_sommerfeld_coefficient_mJ_per_K2_per_mol_of_atoms": 1.05, "density_g_per_cm3": 5.78, "volume_Å3_per_atom": 12.89, "magnetic_order": "none", "dimensions_of_bonding": 3, "is_polar": false, "nearest_neighbours_Å": {"V–C": 2.02, "Ti–C": 2.1, "V–Ga": 2.74}, "neighbours": {"Ti1 and Ti2": "3 C at 2.10 to 2.11 Å, 3 Ga at 2.76 to 2.77 Å, 4 V at 2.82 to 3.05 Å and 5 Ti at 2.91 to 3.05 Å", "V": "3 C at 2.02 Å, 1 V at 2.74 Å, 3 Ga (1 at 2.74 and 2 at 2.75 Å) and 8 Ti at 2.82 to 3.05 Å", "Ga1 and Ga2": "2 V at 2.74 to 2.75 Å, 4 Ti at 2.76 to 2.77 Å and 6 Ga (2 at 2.79 and 4 at 3.13 to 3.14 Å) [anticuboctahedron]", "C1": "2 V at 2.02 Å and 4 Ti at 2.11 Å [CV₂Ti₄ octahedron, angles 86 to 94°]", "C2": "2 V at 2.02 Å and 4 Ti (1 at 2.10 and 3 at 2.11 Å) [CV₂Ti₄ octahedron, angles 85 to 95°]"}, "lowest_mixture_of_other_formulas": [{"formula": "Ti2GaC", "space_group": "P6_3/mmc", "share_of_atoms": 0.667, "formation_energy_eV_per_atom": -0.852, "structure_is_from": "the Materials Project"}, {"formula": "V2GaC", "space_group": "P6_3/mmc", "share_of_atoms": 0.333, "formation_energy_eV_per_atom": -0.586, "structure_is_from": "the Materials Project"}], "energy_above_that_mixture_meV_per_atom": -13}, "structure": {"cell": {"a": 9.05, "b": 5.228, "c": 13.423, "beta": 103.02}, "sites": [["Ti", "8f", 0.1135, 0.0799, 0.0897], ["Ti", "8f", 0.2183, 0.0851, 0.4102], ["V", "8f", 0.0584, 0.4152, 0.9203], ["Ga", "4e", 0, 0.8915, 0.25], ["Ga", "8f", 0.154, 0.4291, 0.2491], ["C", "4c", 0.25, 0.25, 0], ["C", "8f", 0.0818, 0.2543, 0.5]], "relaxed_in": "r²SCAN", "before_relaxation": {"source": "a calculated one from the Open Quantum Materials Database", "space_group": "C2/c", "cell": {"a": 9.071, "b": 5.244, "c": 13.505, "beta": 102.95}, "sites": [["Ti", "8f", 0.1132, 0.0795, 0.0892], ["Ti", "8f", 0.2186, 0.0847, 0.4107], ["V", "8f", 0.0586, 0.4153, 0.9204], ["Ga", "4e", 0, 0.8923, 0.25], ["Ga", "8f", 0.1557, 0.4249, 0.2491], ["C", "4c", 0.25, 0.25, 0], ["C", "8f", 0.0816, 0.2551, 0.5]]}}, "notes_on_the_results": {"notes": ["Through its 3 C, each Ti shares edges with 2 Ti and 1 V, and corners with 5 Ti (Ti–C–Ti 91 to 180°) and 4 V. Through its 3 C, V shares edges with 2 Ti and 1 V, and corners with 8 Ti and 1 V (V–C–V 180°). That count leaves out Ga.", "No lower state came from starting with parallel or opposed spins."]}, "run_times": {"relaxation_and_ground_state": ["The learned potential PET-OMat, first guess at the structure, which DFT may not use (24 atoms): 7 s on 4 vCPUs (Intel Xeon).", "r²SCAN single point, 12 runs: from 8 s (24 atoms, 120 k-points, light settings) to 97 s (48 atoms, 60 k-points, spin-polarised, light settings) on 16 vCPUs (Intel Xeon), summing to 6.5 min.", "r²SCAN relaxation (24 atoms, 144 k-points, 5 steps): 31 s on 16 vCPUs (Intel Xeon).", "r²SCAN single point with band energies (24 atoms, 160 k-points, bands at 203 k-points): 47 s on 16 vCPUs (Intel Xeon).", "Together these used 2.1 vCPU-hours."]}}